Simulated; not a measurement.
{"step": "Al(CH3)2Cl* → Al(CH3)2* + Cl*", "face": "NiAl(100)", "about": "Part of a network of reactions for the thermal atomic layer deposition of NiAl on itself. The slab was cut from the crystal at rev-vdW-DF2's lattice (a = 2.881 Å), and is 8.6 Å thick, with its lowest 57% of atoms held and Al outermost. In rev-vdW-DF2 its surface energy is 26% above that of the lowest face that was tried, (110), at chemical potentials midway between those of the film's equilibria with its two neighbouring solids. In rev-vdW-DF2's tests of this slab with Cl, CO and an adatom, a finer k-mesh than the energies' moved an energy of adsorption by up to 0.02 eV (1.4%), a wider cell (where the site was the same) by 0.007 eV (0.4%), and more held layers by 0.03 eV (1.9%), where the percentages are of those energies' mean size.", "method": "Plane-wave PAW DFT in our DFT code. rev-vdW-DF2 made the structures and vibrations, from starts that learned potentials proposed, and r²SCAN+rVV10, optB88-vdW and RPBE are single points on those structures. optB88-vdW is close kin to rev-vdW-DF2, so their agreement shows little, and RPBE has no dispersion, so it binds large fragments too weakly. A star marks what is adsorbed. Each fragment is alone in its cell on a clean face, where a film that grows is crowded and rough. Energies are electronic, with no zero-point energy unless they say so. The slab is Al48Ni36, with its lowest 48 atoms held, in a cell of 1.00 nm² by 27.5 Å, with a dipole correction. Its k-mesh is 2×2 shifted for structures and 3×3 shifted for energies, which are extrapolated from a Gaussian smearing of 0.2 eV. Each energy had a search for lower electronic states. rev-vdW-DF2's also tested for a magnet, and the other methods have spin only where it found one. Wavenumbers are with the slab held still, so by the reduced mass the stretch of a bond to one of its atoms is too low, by up to about half where that atom is much the lighter. Reactants and products are each at their lowest found, and apart, from runs that aren't among those timed here. For a metal complex that any cycle doses, a whole silane, H2, O2, O3 and N2O, that is only among the forms in which it lands from the gas. Free molecules and solids were relaxed in rev-vdW-DF2 too, in cells and meshes of their own, and each method has one cutoff for them and the slab. Atoms count as bonded within 1.22 times the sum of their covalent radii plus 0.1 Å, and hollows of different stacking aren't told apart.", "search": "The learned potential PET-MAD began 18 scans and 40 guesses with the bonds half made, and refined the lowest, which it also tried at 24 other places. Another learned potential climbed from 32 copies of the lowest tops. DFT tried 2 of the lowest paths, and a lower one may exist. Moves between sites and conformers are taken to be faster than the step. One calculator jumped between all these structures, which is the likely cause of any warning on its trajectory's energy.", "known_errors": ["Against 15 barriers of small molecules on Ru, Rh, Ir and NiAl, derived from measurements (three are those of functionals that match molecular beams, one of them RPBE), the mean absolute error was 0.41 eV (46% of the mean size) in rev-vdW-DF2, 0.50 (55%) in r²SCAN+rVV10, 0.35 (39%) in optB88-vdW and 0.16 (18%) in RPBE. On average rev-vdW-DF2 put the 7 from the gas 0.56 eV (77%) too low, the 5 splittings on the surface 0.29 eV (31%) too low and the 3 recombinations 0.28 eV (22%) too high. In rev-vdW-DF2, 29 differences between them of over 0.2 eV (0.87 on average) were 58% off, and 86% had the right sign. So rev-vdW-DF2 missed our pass mark (0.2 eV and 25%, with differences under 50% off and 85% right in sign). RPBE met it. Trends between faces are barely tested. No measured case had a halogen, a precursor or a large ligand, or was on Mo or a silicide.", "In all 26 whole reactions that were checked against tabulated enthalpies (of metal halides, carbonyls and RuO₄), all four methods put the way from the gaseous precursor to the film too far uphill, by a mean 1.6 to 1.9 eV a molecule (47% to 57% of the mean size). Their spread doesn't show this error, and how it's shared among the steps is unknown.", "A random 162 steps were searched again on PET-MAD alone, about three times as hard and from another seed. In rev-vdW-DF2 its top was over 0.1 eV lower (about 14% of a typical barrier) in 24, and that much higher in 11. Only 10 of the lower ones were converged saddles that lead to the products, and those were at most 0.5 eV lower.", "As a test of the program alone, VASP made r²SCAN+rVV10 single points on the same structures for 1099 steps of smaller fragments without spin. Its barriers differed from our DFT code's by a mean 0.004 eV (0.6% of their mean size), and by at most 0.03."], "outcome": "The top is a saddle that was converged on DFT's forces, with a negative curvature along its mode. DFT relaxations from its two sides gave the structures before and after it. Those could stop at 0.05 eV/Å, so either may be a shelf and no true minimum.", "top_above_the_reactants_eV": {"rev-vdW-DF2": 0.16, "r²SCAN+rVV10": 0.19, "optB88-vdW": 0.17, "RPBE": 0.14, "range": "0.05 eV, 30% of their mean size (0.03 eV without RPBE)"}, "top_above_the_free_molecule_eV": {"rev-vdW-DF2": -1.81, "r²SCAN+rVV10": -1.96, "optB88-vdW": -1.84, "RPBE": -0.93, "range": "1.03 eV, 63% of their mean size (0.15 eV without RPBE)", "signs": "agree"}, "reaction_energy_eV": {"rev-vdW-DF2": -0.19, "r²SCAN+rVV10": -0.22, "optB88-vdW": -0.14, "RPBE": -0.27, "range": "0.13 eV, 63% of their mean size (0.08 eV without RPBE)", "signs": "agree"}, "rates": {"about": "By transition-state theory, at kT/h over the highest in free energy of the top and the two sides, with no tunnelling, diffusion or count of equivalent paths. Where two fragments meet, a constant is per site, and is to be multiplied by both coverages. The adsorbate's atoms vibrate harmonically on a rigid slab, with imaginary modes and those under 50 cm⁻¹ raised to that, which understates the entropy of what is loosely bound.", "°C": [200, 300, 400], "forward": {"rev-vdW-DF2_zero_point_change_to_the_top_eV": -0.01, "rev-vdW-DF2_prefactor_over_the_top_at_300_°C_per_s": "5.6e+12", "log10_rate_constant_per_s": {"rev-vdW-DF2": [11.1, 11.4, 11.6], "r²SCAN+rVV10": [10.8, 11.2, 11.4], "optB88-vdW": [11.1, 11.4, 11.6], "RPBE": [11.4, 11.6, 11.8], "range": [0.6, 0.4, 0.4], "range_without_RPBE": [0.3, 0.2, 0.2]}}, "backward": {"rev-vdW-DF2_zero_point_change_to_the_top_eV": -0.01, "rev-vdW-DF2_prefactor_over_the_top_at_300_°C_per_s": "2.9e+12", "log10_rate_constant_per_s": {"rev-vdW-DF2": [8.8, 9.5, 9.9], "r²SCAN+rVV10": [8.1, 8.8, 9.4], "optB88-vdW": [9.3, 9.8, 10.2], "RPBE": [8.2, 8.9, 9.5], "range": [1.2, 1.0, 0.8], "range_without_RPBE": [1.2, 1.0, 0.8]}}, "from_the_gas": {"about": "Of an ideal gas that is trapped at every collision, and then either leaves or takes this step, on 15 sites a nm².", "collisions_per_site_and_s_at_10_Pa": [8400.0, 7600.0, 7000.0], "log10_chance_per_collision": {"rev-vdW-DF2": [0.0, 0.0, 0.0], "r²SCAN+rVV10": [0.0, 0.0, 0.0], "optB88-vdW": [0.0, 0.0, 0.0], "RPBE": [0.0, 0.0, 0.0], "range": [0.0, 0.0, 0.0], "range_without_RPBE": [0.0, 0.0, 0.0]}}}, "in_rev-vdW-DF2": {"apart": {"Al(CH3)2Cl*": "Al to 2 Al; C to 1 Al; Cl to 1 Al", "Al(CH3)2*": "Al to 4 Al; C to 1 Al", "Cl*": "Cl to 2 Al"}, "along_the_path": {"before": {"eV_against_the_top_on_the_structures_mesh": -0.16, "parting_Al1–Cl10_Å": 2.41, "bonded": "Al to 2 Al; C to 1 Al; Cl to 1 Al"}, "top": {"eV_against_the_top_on_the_structures_mesh": 0.0, "parting_Al1–Cl10_Å": 3.12, "bonded": "Al to 2 Al; C to 1 Al; Cl to 1 Al"}, "after": {"eV_against_the_top_on_the_structures_mesh": -0.3, "parting_Al1–Cl10_Å": 4.59, "bonded": "Al to 4 Al; C to 1 Al; Cl to 1 Al"}}, "at_the_top": {"bonds_to_the_slab_Å": {"Al1–Al(s)": [2.49, 2.9], "C2–Al(s)": [2.17], "Cl10–Al(s)": [2.24]}, "own_bonds_Å": {"Al1–C2": 2.17, "Al1–C6": 1.96}, "bader_charge_e": -1.43, "bader_charges_e": {"Al1": 0.98, "C2": -0.94, "C6": -0.72, "Cl10": -0.85}, "work_function_eV": {"clean": 4.22, "with_it": 4.19}, "largest_move_of_a_slab_atom_Å": 0.16, "wavenumbers_cm-1": "94i 64 66 80 91 97 133 141 198 232 258 287 387 482 615 628 633 664 1172 1199 1359 1376 1394 1402 2842 2912 2935 2976 3010 3017", "structure_Å": "Al1 0.00 0.00 2.23; C2 -1.53 1.54 2.28; H3 -0.83 2.14 2.90; H4 -2.13 0.88 2.93; H5 -2.27 2.30 1.96; C6 0.09 -0.56 4.11; H7 0.26 0.30 4.77; H8 0.92 -1.27 4.25; H9 -0.84 -1.06 4.42; Cl10 2.20 2.21 2.32; Al(s) -1.40 1.41 0.12; Al(s) 0.95 -0.21 -0.06; Al(s) 2.45 2.25 0.10"}}, "doubts": ["Some of these results are doubtful; see the notes after them."], "notes_on_the_results": {"doubts": ["On PET-MAD the molecule broke as it landed in 16 of 112 tries, so it probably also has a faster way to split than this one."]}, "run_times": ["a search for a fragment's poses with the learned potential PET-MAD (94 atoms): 1,781 s on 16 vCPUs (Intel Xeon).", "a search for a step's saddles with the learned potential PET-MAD (94 atoms): 2,358 s on 16 vCPUs (Intel Xeon).", "rev-vdW-DF2 search for a saddle and its ends in our DFT code, with the learned potential PET-MAD choosing the steps (94 atoms): 650 s on 16 vCPUs (AMD EPYC).", "rev-vdW-DF2 relaxation of a slab in our DFT code (84 atoms): 53 s on 16 vCPUs (Intel Xeon).", "rev-vdW-DF2 single point on a slab in our DFT code, with a search for lower electronic states, 3 runs (84 to 94 atoms): 37 to 503 s each on 16 vCPUs (AMD EPYC, Intel Xeon).", "r²SCAN+rVV10 single point on a slab in our DFT code, with a search for lower electronic states, 2 runs (84 to 94 atoms): 124 to 130 s each on 16 vCPUs (AMD EPYC).", "optB88-vdW single point on a slab in our DFT code, with a search for lower electronic states, 2 runs (84 to 94 atoms): 73 to 100 s each on 16 vCPUs (Intel Xeon).", "RPBE single point on a slab in our DFT code, with a search for lower electronic states, 2 runs (84 to 94 atoms): 44 to 64 s each on 16 vCPUs (Intel Xeon).", "searches for saddles and their ends with a learned potential, and not DFT (94 atoms): 20 s on one shared H100.", "rev-vdW-DF2 force constants of an adsorbate by finite differences in our DFT code, 2 runs (94 atoms): 433 to 697 s each on 16 vCPUs (AMD EPYC, Intel Xeon)."]}